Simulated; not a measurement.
{"formula": "Mn2WSi", "space_group": "Fm-3m", "property": "Bader charges", "method": {"name": "r²SCAN, with Bader's analysis of the density", "program": "our DFT code", "known_error": "In our tests on over 100 crystals, our DFT code's and VASP's mean charges of an element differed by 0.01 e in the median, and by about 0.3 e at most, in perchlorates, where our DFT code's match a calculation with all the electrons."}, "notes": ["A Bader charge is not an oxidation state: in a salt it's usually smaller, and in an alloy it also counts how the atoms share the space.", "Our own script averages the atoms' charges, and gives any maximum of the density on a bond between two like atoms of a non-metal or metalloid to those atoms.", "Electrons between the atoms, as in an electride, count as an atom's unless the density has a maximum there.", "The values leave out spin–orbit coupling."], "values": {"mean_charges_e": {"Mn": -0.08, "W": 0.38, "Si": -0.21}, "mean_basin_volumes_Å3": {"Mn": 10.5, "W": 14.0, "Si": 12.4}}, "structure": {"cell": {"a": 5.749}, "sites": [["Mn", "8c", 0.25, 0.25, 0.25], ["W", "4a", 0, 0, 0], ["Si", "4b", 0.5, 0.5, 0.5]], "relaxed_in": "r²SCAN", "starting_structure": "a calculated one from the Open Quantum Materials Database"}, "ground_state": {"method": "r²SCAN", "program": "our DFT code", "energy_above_hull_meV_per_atom": 127, "magnetic_order": "none"}, "run_times": {"this_property": ["Our DFT code, r²SCAN single point with Bader charges (4 atoms, 16×16×16 k-mesh): 15 s on 4 vCPUs (AMD EPYC)."]}}